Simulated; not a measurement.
{"film": "hydrogenated amorphous silicon carbide (SiC:H) with 42% H", "gas": "N₂", "method": "Plane-wave PAW DFT in VASP 6.6.1, at Γ, in fixed periodic cells with one neutral molecule or atom of the gas. The learned potential PET-MAD-S 1.6, with D3, proposed the sites and paths, and chose the optimiser's steps. Any structure here was then relaxed on r²SCAN+rVV10's own forces, with a cutoff of 400 eV and VASP's standard PAW datasets for most non-metals. Those settings also gave the vibrations, and leave multiple bonds such as N₂'s about 1% too long. Energies are single points at those structures, with more accurate datasets and a cutoff of 600 eV, in r²SCAN+rVV10, rev-vdW-DF2, PBE0-D3(BJ) and r²SCAN. The last lacks long-range dispersion, and any of them may prefer another site or path than the first's. Spin is assumed to be absent. Energies have no zero-point or thermal term, unless they say so.", "cells": "The film is modelled by 5 periodic cells, with no surface, which were chosen from 12 for a low energy and a wide gap. Each was built from chosen groups, with no dangling bond, by Wooten, Winer and Weaire's bond switching on our own rough springs, at a chosen 1.95 g/cm³, so its chemistry is assumed, and a deposited film has more defects. The learned potential PET-MAD-S 1.6 then relaxed each, with or without a brief anneal, and kept whichever of 70 or more local disturbances lowered it, and r²SCAN+rVV10 relaxed it to zero stress. This case tried 5 of them, with their atoms relaxed again in VASP.", "check_against_measurements": "This case has no verdict of its own. r²SCAN+rVV10's medians, with zero-point energy, were compared with measurements by marks that were set beforehand. Plain, melt-quenched amorphous SiO₂ passes, against silica glass. For He, Ne, H₂, O₂, Ar and N₂ the barriers to diffusion are off by 0.11 eV (14%) on average, and the permeabilities, at 200 to 1,000 °C, by a factor of 5. With Kr too, the permeabilities' activation energies are off by 0.16 eV (19%). Ar's barriers are too high, and O₂'s and N₂'s too low. SiO₂ of ordinary density that was built by bond switching is too open: its permeabilities are about 30 times too high, and their activation energies just miss their mark of 25%. A looser set of four barriers to diffusion, whose real films may differ from these cells, is off by 44%, and misses its mark of 35%. He's in amorphous ZrSiO₄ is within 1%, and water's is too low by under 10% in SiO₂ and by about a quarter in porous SiCOH, but H₂'s in hydrogenated carbon is six times too high. Against membranes that probably have pores or defects, with no mark, the activation energies of He and H₂ in SiC:H are six to eight times too high, and in the most methylated SiCOH, He's is about 20% too high and CO₂'s a third of the measured one. So a deposited film may pass a gas far more easily than these cells do.", "known_errors": "These are of the barrier to permeation in r²SCAN+rVV10, with percentages of the values' mean size. A case's cells scatter by 0.42 eV (37%) on average, as a standard deviation, so a median of five is itself rough. In cells of 22 films, nearly all of light elements, eight k-points or single points in a second code (our DFT code) each moved it by under 0.01 eV (under 1%) on average. Relaxing at the final settings moved it by 0.02 eV (1%), mostly through one cell that fell by a fifth. In the learned potential, eight copies of the cell with one molecule lowered it by 0.04 eV (3%) on average, and by up to 0.12 eV, in the 20 that converged. A harder search from another seed gave the same value, to 0.03 eV, in 24 of 28 cells, a lower one in two, a higher one in one, and no path in one. ", "film_alone": {"atoms_in_a_cell": {"Si": 40, "C": 44, "H": 60}, "density_g_per_cm3": 1.96, "median_gap_at_Γ_eV": {"r²SCAN+rVV10": 3.07, "rev-vdW-DF2": 2.79, "PBE0-D3(BJ)": 4.47, "r²SCAN": 3.1}}, "definitions": "A cell's path is the lowest that was found on which the gas can go on without end, in any one direction, through the periodic film. A window is a narrow place between two voids, and a top is a maximum of the energy along a path. The barrier to permeation is the highest top's energy minus the free gas's, and is negative where the whole path lies below that. The barrier to diffusion is that top's energy minus the cell's lowest site's, for a gas that has come to equilibrium among the sites. The gas has to stay whole, with no new covalent bond, though it may bind to a metal's ion, and H₂O, NH₃, HF and H₂ to any cation. Nothing here includes pinholes, cracks, grain boundaries, pores wider than a cell or transport after a reaction, any of which can carry far more in a real film. The potential searched the windows, dropping any hop in which the gas reacts, and it alone shows that a path joins up. DFT converged those of its tops that could be the highest, and their rivals, and then relaxed to both sides of the highest. A ring is a loop of the film's bonds at that top. The gas is followed in straight lines from the top to the minima on both sides, and may cross the smallest ring well before or after the top, which counts only if that ring is still whole. A larger ring is also named if one was found around the gas at the top. A top's lowest vibration is taken for the one along the path, and is left out. The gas's vibrations are harmonic, with the film held. One whose force constant is negative or under 0.05 eV/Å² is listed as soft, and is raised to that wherever it's used. The film's strain energy is that of its atoms as they stand, with the gas taken away, minus the relaxed film's. Two of the film's atoms count as bonded up to 0.33 Å beyond their covalent radii's sum, but not a metal to a metal, Si or Ge, nor two cations that only share an edge. A bond is listed as broken or made only if their distance also changes by more than 0.5 Å.", "cells_with_a_value": 5, "median_barrier_to_permeation_eV": {"r²SCAN+rVV10": 1.97, "rev-vdW-DF2": 1.99, "PBE0-D3(BJ)": 1.88, "r²SCAN": 2.23}, "methods_with_dispersion_agree_on_that": {"on_the_sign": true, "spread_eV": 0.11, "as_a_percent_of_r²SCAN+rVV10's": 6}, "median_barrier_to_diffusion_eV": {"r²SCAN+rVV10": 1.88, "rev-vdW-DF2": 1.84, "PBE0-D3(BJ)": 1.73, "r²SCAN": 1.86}, "r²SCAN+rVV10's_medians_with_the_gas's_zero-point_energy_eV": {"permeation": 2.03, "diffusion": 1.88}, "rough_permeability": {"about": "By transition-state theory at each cell's highest top alone: (kT/h) × (q_top/q_gas) × exp(−E/kT) × L²/(3V) ÷ RT. E is the barrier to permeation with no zero-point energy, L the path's repeat and V the cell's volume. q_top is the partition function of the gas's vibrations there, less the lowest, and q_gas the free ideal gas's in a unit volume, both from the bottoms of their wells. Every method takes r²SCAN+rVV10's vibrations. For a dilute gas, the flux through a film is this times the difference in pressure, divided by the thickness. It leaves out other paths and tops, tunnelling, the film's own motion and any change in the film on heating. It's therefore uncertain by a power of ten at best, and by many where the barrier is high, the film is cold or the cells differ.", "median_log10_of_mol_per_m_s_Pa": {"25 °C": {"r²SCAN+rVV10": -49.6, "rev-vdW-DF2": -50.0, "PBE0-D3(BJ)": -48.2, "r²SCAN": -54.0}, "200 °C": {"r²SCAN+rVV10": -37.0, "rev-vdW-DF2": -37.2, "PBE0-D3(BJ)": -36.1, "r²SCAN": -39.7}, "400 °C": {"r²SCAN+rVV10": -30.5, "rev-vdW-DF2": -30.6, "PBE0-D3(BJ)": -29.9, "r²SCAN": -32.4}}, "r²SCAN+rVV10's_in_each_cell": {"25 °C": [-51.4, -53.2, -34.3, -49.6, -36.3], "200 °C": [-38.1, -39.2, -27.2, -37.0, -28.5], "400 °C": [-31.4, -32.1, -23.5, -30.5, -24.5]}}, "by_cell": {"cell 1": {"search": "The potential tried 72 windows and relaxed 31 hops among 19 sites, in 35,284 force calls. The path repeats after 10.9 Å. DFT was run at 1 of its 3 tops, and at 1 of rival paths.", "highest_top": {"energy_above_the_free_gas_eV": {"r²SCAN+rVV10": 2.06, "rev-vdW-DF2": 2.09, "PBE0-D3(BJ)": 1.97, "r²SCAN": 2.34}, "r²SCAN+rVV10": {"it_is": "a converged saddle", "zero-point_energy_above_the_free_gas's_eV": 0.06, "gas's_wavenumbers_per_cm": [210, 230, 330, 340, 2380], "gas's_bonds_Å": [1.12], "nearest_contacts_Å": "N···H 1.95, N···H 2.08, N···H 2.11, N···H 2.45, N···H 2.46, N···C 2.58", "gas's_Bader_charge": -0.12, "from_its_centre_to_the_untouched_film's_nearest_atom_Å": 1.45, "film's_largest_move_Å": "H 1.22", "film's_strain_energy_eV": 0.92, "film's_bonds_changed": "none", "gas's_atoms_from_its_centre_Å": "N 0.34 -0.44 0.08; N -0.34 0.44 -0.08", "film's_atoms_within_4_Å_of_that_centre": "H 0.24 -0.24 -1.86; H 1.69 1.16 0.36; H -0.97 1.11 1.78; H -2.71 -0.12 0.22; Si -0.40 0.13 2.73; C -0.61 -1.62 2.17; C -0.24 -0.63 -2.73; C 2.09 1.87 -0.36; H -0.61 2.05 -1.93; Si -1.68 -2.32 0.85; H 2.43 -0.38 -1.76; H -2.26 1.00 -1.75; H 2.00 0.33 2.41; C -3.05 -1.15 0.39; C -1.00 -3.20 -0.65; Si 2.53 1.08 -2.06; Si -1.96 0.10 -2.89; Si -1.05 -2.30 -2.42; C 1.34 0.56 3.25; H 0.04 2.75 2.32; H 3.10 2.04 0.05; C -0.61 2.94 -2.57"}}, "barrier_to_diffusion_eV": {"r²SCAN+rVV10": 2.03, "rev-vdW-DF2": 2.0, "PBE0-D3(BJ)": 1.94, "r²SCAN": 2.0}, "the_step_across_that_top_in_r²SCAN+rVV10": {"gas's_move_Å": 8.4, "film's_largest_move_Å": 0.2, "smallest_ring_found_that_the_gas_passes_through": "Si₉C₉", "top_above_the_minima_on_its_two_sides,_at_the_relaxations'_settings_eV": [1.89, 2.03]}}, "cell 2": {"search": "The potential tried 72 windows and relaxed 18 hops among 22 sites, in 26,623 force calls. The path repeats after 10.9 Å. DFT was run at 1 of its 5 tops, and at 0 of rival paths.", "highest_top": {"energy_above_the_free_gas_eV": {"r²SCAN+rVV10": 2.19, "rev-vdW-DF2": 2.24, "PBE0-D3(BJ)": 2.04, "r²SCAN": 2.46}, "r²SCAN+rVV10": {"it_is": "a converged saddle", "zero-point_energy_above_the_free_gas's_eV": 0.06, "gas's_wavenumbers_per_cm": [190, 210, 250, 310, 2430], "gas's_bonds_Å": [1.115], "nearest_contacts_Å": "N···H 2.19, N···H 2.23, N···H 2.25, N···H 2.30, N···H 2.34, N···H 2.43", "gas's_Bader_charge": -0.11, "from_its_centre_to_the_untouched_film's_nearest_atom_Å": 1.37, "film's_largest_move_Å": "H 0.89", "film's_strain_energy_eV": 0.96, "film's_bonds_changed": "none", "gas's_atoms_from_its_centre_Å": "N -0.15 0.48 -0.23; N 0.15 -0.48 0.23", "film's_atoms_within_4_Å_of_that_centre": "H 1.88 0.04 -1.00; H 0.32 1.31 1.78; H -0.11 -0.57 -2.22; H -1.78 -0.45 -1.63; H -0.47 -1.16 2.34; C -2.51 -0.54 -0.82; Si -2.00 -1.86 0.44; H 0.01 -2.74 -0.67; Si 2.70 0.87 -0.13; H 2.17 -0.85 1.73; C -1.51 -1.44 2.21; H 2.06 0.81 2.13; Si -0.78 2.21 2.11; C 2.73 0.09 1.64; Si -2.99 1.16 -0.05; C 0.49 -0.61 -3.13; H 1.52 -0.42 -2.84; C -1.02 -3.11 -0.56; H 1.60 2.69 1.19; C -1.94 2.71 0.69; C 2.29 2.63 0.35; H -1.61 2.53 -2.02; Si -2.59 0.02 2.72; H 1.92 3.25 -0.47"}}, "barrier_to_diffusion_eV": {"r²SCAN+rVV10": 1.88, "rev-vdW-DF2": 1.84, "PBE0-D3(BJ)": 1.73, "r²SCAN": 1.86}, "the_step_across_that_top_in_r²SCAN+rVV10": {"gas's_move_Å": 4.5, "film's_largest_move_Å": 0.5, "smallest_ring_found_that_the_gas_passes_through": "Si₁₂C₁₂", "top_above_the_minima_on_its_two_sides,_at_the_relaxations'_settings_eV": [1.2, 1.88]}}, "cell 3": {"search": "The potential tried 71 windows and relaxed 10 hops among 13 sites, in 18,873 force calls. The path repeats after 11.3 Å. DFT was run at 1 of its 2 tops, and at 1 of rival paths.", "highest_top": {"energy_above_the_free_gas_eV": {"r²SCAN+rVV10": 1.08, "rev-vdW-DF2": 1.19, "PBE0-D3(BJ)": 0.98, "r²SCAN": 1.32}, "r²SCAN+rVV10": {"it_is": "a converged saddle", "zero-point_energy_above_the_free_gas's_eV": 0.05, "gas's_wavenumbers_per_cm": [150, 160, 230, 260, 2480], "gas's_bonds_Å": [1.113], "nearest_contacts_Å": "N···H 2.11, N···H 2.13, N···H 2.28, N···H 2.35, N···H 2.39, N···H 2.49", "gas's_Bader_charge": -0.06, "from_its_centre_to_the_untouched_film's_nearest_atom_Å": 1.39, "film's_largest_move_Å": "H 1.48", "film's_strain_energy_eV": 0.48, "film's_bonds_changed": "none", "gas's_atoms_from_its_centre_Å": "N 0.07 -0.17 0.53; N -0.07 0.17 -0.53", "film's_atoms_within_4_Å_of_that_centre": "H -1.78 -1.18 0.40; H 0.86 -2.02 -0.18; H 0.88 2.07 0.32; H 2.26 1.04 -0.09; H -1.30 1.37 1.75; H -2.17 0.73 -1.40; C 1.82 2.03 -0.19; H 1.11 1.36 2.19; H 1.62 2.18 -1.26; C -2.09 -2.20 0.61; H -0.15 -1.32 -2.89; H -0.69 3.23 -0.36; C -2.15 0.58 -2.47; H -1.56 -2.52 1.52; H -1.44 1.31 -2.89; Si -0.86 2.75 2.08; Si 1.37 -3.37 -0.37; C 0.92 2.31 2.71; Si -1.62 -1.10 -3.11; H -3.75 -0.10 -0.57; H 2.02 -2.28 -2.29; H 3.19 0.28 2.09; Si -1.82 -3.42 -0.76; C -1.20 3.73 0.47; H 1.30 -3.17 2.03"}}, "barrier_to_diffusion_eV": {"r²SCAN+rVV10": 1.26, "rev-vdW-DF2": 1.34, "PBE0-D3(BJ)": 1.15, "r²SCAN": 1.25}, "the_step_across_that_top_in_r²SCAN+rVV10": {"gas's_move_Å": 7.3, "film's_largest_move_Å": 0.6, "smallest_ring_found_that_the_gas_passes_through": "Si₁₃C₁₃", "top_above_the_minima_on_its_two_sides,_at_the_relaxations'_settings_eV": [1.27, 1.06]}}, "cell 4": {"search": "The potential tried 72 windows and relaxed 26 hops among 19 sites, in 27,284 force calls. The path repeats after 11.3 Å. DFT was run at 1 of its 2 tops, and at 3 of rival paths.", "highest_top": {"energy_above_the_free_gas_eV": {"r²SCAN+rVV10": 1.97, "rev-vdW-DF2": 1.99, "PBE0-D3(BJ)": 1.88, "r²SCAN": 2.23}, "r²SCAN+rVV10": {"it_is": "the highest of a few structures that were relaxed across the path, as no saddle converged near the proposed one", "zero-point_energy_above_the_free_gas's_eV": 0.06, "gas's_wavenumbers_per_cm": [170, 220, 290, 320, 2430], "gas's_bonds_Å": [1.116], "nearest_contacts_Å": "N···H 1.86, N···H 2.11, N···H 2.22, N···H 2.23, N···H 2.37, N···H 2.47", "gas's_Bader_charge": -0.11, "from_its_centre_to_the_untouched_film's_nearest_atom_Å": 1.51, "film's_largest_move_Å": "H 1.18", "film's_strain_energy_eV": 1.15, "film's_bonds_changed": "none", "gas's_atoms_from_its_centre_Å": "N -0.53 -0.14 -0.11; N 0.53 0.14 0.11", "film's_atoms_within_4_Å_of_that_centre": "H 1.59 -1.13 -0.72; H -0.90 1.80 -0.85; H -0.10 2.21 0.68; H 1.23 -1.59 1.29; C -0.37 2.57 -0.31; H -1.54 1.16 1.97; H 1.92 0.80 -1.83; H -1.69 -1.64 -1.54; Si 0.02 -2.39 1.62; H -0.42 -1.19 -2.67; C 1.86 -1.98 -1.33; C -1.66 -1.63 1.98; C -0.95 -2.04 -2.23; Si -1.83 0.02 2.87; Si 0.35 -3.13 -1.41; H 2.24 -0.05 2.70; H -1.09 3.37 -0.14; H 2.86 2.12 0.02; H -3.50 -0.55 0.40; Si 1.09 3.36 -1.22; C -0.16 -3.76 0.37; H -0.25 0.82 -3.71; C 2.68 0.70 -2.62; Si -3.24 -1.85 1.04"}}, "barrier_to_diffusion_eV": {"r²SCAN+rVV10": 2.29, "rev-vdW-DF2": 2.32, "PBE0-D3(BJ)": 2.2, "r²SCAN": 2.3}, "the_step_across_that_top_in_r²SCAN+rVV10": {"gas's_move_Å": 6.0, "film's_largest_move_Å": 2.3, "smallest_ring_found_that_the_gas_passes_through": "Si₉C₉", "top_above_the_minima_on_its_two_sides,_at_the_relaxations'_settings_eV": [2.29, 1.31]}}, "cell 5": {"search": "The potential tried 71 windows and relaxed 23 hops among 19 sites, in 26,114 force calls. The path repeats after 11.1 Å. DFT was run at 1 of its 5 tops, and at 2 of rival paths.", "highest_top": {"energy_above_the_free_gas_eV": {"r²SCAN+rVV10": 1.19, "rev-vdW-DF2": 1.28, "PBE0-D3(BJ)": 1.1, "r²SCAN": 1.45}, "r²SCAN+rVV10": {"it_is": "the highest of a few structures that were relaxed across the path, as no saddle converged near the proposed one", "zero-point_energy_above_the_free_gas's_eV": 0.05, "gas's_wavenumbers_per_cm": [160, 180, 230, 300, 2470], "gas's_bonds_Å": [1.112], "nearest_contacts_Å": "N···H 2.06, N···H 2.15, N···H 2.26, N···H 2.26, N···H 2.33, N···H 2.34", "gas's_Bader_charge": -0.07, "from_its_centre_to_the_untouched_film's_nearest_atom_Å": 1.63, "film's_largest_move_Å": "H 0.88", "film's_strain_energy_eV": 0.45, "film's_bonds_changed": "none", "gas's_atoms_from_its_centre_Å": "N 0.22 -0.48 -0.16; N -0.22 0.48 0.16", "film's_atoms_within_4_Å_of_that_centre": "H -1.68 -0.97 0.46; H 0.58 0.13 -2.31; H 0.75 -1.55 1.75; H 1.41 1.34 1.60; H -0.28 2.62 0.39; H 2.56 -0.65 -0.43; C -2.48 -1.25 -0.18; H -0.82 1.78 2.00; C 2.73 0.41 -0.62; Si 1.90 0.77 -2.24; H -1.41 -0.59 -2.69; Si 2.75 1.23 1.00; C 1.13 -1.29 2.74; H 2.05 -2.64 -0.73; Si -2.30 -1.58 -2.05; H -3.09 1.33 -0.97; C -0.37 1.81 2.99; H -1.69 -1.89 2.49; C 0.17 3.58 0.18; Si 0.35 0.19 3.64; H 0.60 2.78 -2.32; C 1.67 2.62 -2.10; Si -3.78 0.03 -0.68; H -0.56 0.72 -3.80"}}, "barrier_to_diffusion_eV": {"r²SCAN+rVV10": 1.18, "rev-vdW-DF2": 1.21, "PBE0-D3(BJ)": 1.09, "r²SCAN": 1.18}, "the_step_across_that_top_in_r²SCAN+rVV10": {"gas's_move_Å": 4.4, "film's_largest_move_Å": 0.5, "smallest_ring_found_that_the_gas_passes_through": "our search found none, but can miss a large one", "top_above_the_minima_on_its_two_sides,_at_the_relaxations'_settings_eV": [0.49, 0.77]}}}, "run_times": ["r²SCAN+rVV10 relaxation and vibrations of the free gas, in VASP (2 atoms): 443 s on 16 vCPUs (Intel Xeon).", "single points in r²SCAN+rVV10, then rev-vdW-DF2, then r²SCAN, then PBE0-D3(BJ), in VASP, 16 runs (2 to 146 atoms): 156 to 1,780 s each on 16 vCPUs (AMD EPYC, Intel Xeon).", "r²SCAN+rVV10 relaxation of the film alone, in VASP, 9 runs (144 atoms): 176 to 566 s each on 16 vCPUs (AMD EPYC, Intel Xeon).", "the search for sites and paths with the learned potential PET-MAD-S 1.6, 5 runs (146 atoms): 4,152 to 9,756 s each on 16 vCPUs (AMD EPYC).", "r²SCAN+rVV10 relaxation of the gas at a site, in VASP, 12 runs (146 atoms): 230 to 546 s each on 16 vCPUs (AMD EPYC, Intel Xeon).", "r²SCAN+rVV10 search for the saddle at a top, in VASP, 12 runs (146 atoms): 410 to 849 s each on 16 vCPUs (AMD EPYC, Intel Xeon).", "r²SCAN+rVV10 relaxations from both sides of the highest top, in VASP, 5 runs (146 atoms): 1,885 to 2,582 s each on 16 vCPUs (AMD EPYC, Intel Xeon).", "single points in r²SCAN+rVV10, in VASP, 10 runs (144 atoms): 171 to 263 s each on 16 vCPUs (AMD EPYC, Intel Xeon).", "r²SCAN+rVV10 vibrations of the gas in the held film, in VASP, 10 runs (146 atoms): 621 to 1,280 s each on 16 vCPUs (AMD EPYC, Intel Xeon)."]}